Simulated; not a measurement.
{"material": "amorphous SiO₂/largely crystalline HfO₂ with an oxide layer of 50% Ta and 50% W, at 3.6×10¹⁴ cations/cm²", "family": "thinner and thicker dipole layers between amorphous silica and largely crystalline hafnia", "design": {"dopant": "W", "codopant": "Ta", "share": 50, "cations": 4}, "added_cations_1e14_per_cm2": {"Ta": 1.81, "W": 1.81}, "method": "Learned potentials made this structure. NEP89 quenched the two films, and PET-MAD relaxed them, and then, with every mass set to 25 u, melted the middle of the stack at 5000 K, held it at 3200 K for 4.5 ps, cooled it to 1400 K in 9 ps and then to 100 K, and relaxed it. r²SCAN at 500 eV (PAW, Γ point, dipole correction) then relaxed it for up to 12 steps, towards 0.12 eV/Å. Atoms tagged 0 stayed where the potentials put them, and those tagged 2 moved as one body. The undoped stacks' and crystalline oxides' values were calculated beforehand in the DFT code, with the same PAW files. A threshold shift is the vacuum step of a blank, which is the same stack with a layer of HfO₂, less this stack's. The blank's layer has as many cations as this one. What HSE06 adds to the blank is taken from a blank with eight. No cell was tested for whether bonds still join the silica to the hafnia.", "check_against_measurements": "At this dose the method failed its check. With La, Al and Y, mean shifts from the blank were 0.165 V off, where predicting no shift gives 0.166, though the three came out in the measured order. From the stack with no layer, which wasn't the check's zero, they were 0.05 V off. The measured values were interpolated or scaled from other doses, and the other elements and quantities are unchecked at this one. Measured with Ta alone, in other stacks: about +0.1 V from a cap of unknown dose (Sato et al., VLSI Symposium 2008). No measured shift was compared for W.", "limits": "There is no silicon channel, gate metal or fixed charge, and the layer was put at the interface by hand. The potentials have no explicit long-range electrostatics. PET-MAD's energies favour large dipoles more than r²SCAN's do, so it probably exaggerates differences between layers. The slab's free faces can set its gap. The melt's height is fixed by an assumed volume for each oxide, which the added thickness mostly repeats.", "note": "This is one small glass. Its step scatters from glass to glass by 0.6 to 1.2 V, depending on the layer, so only the mean of many is a prediction. A state's shares are as the DFT code divides it among the atoms, and another division would give other shares.", "zero_of_the_shifts": "The blank only adds HfO₂ to HfO₂, which should shift nothing, yet its vacuum step lies 0.21 ± 0.05 V from that of the stack with no layer, for an unknown cause. So the zero of these shifts is unsure by about that much, and those from the blank were mostly more negative than the measured ones. This layer's mean shift is negative from the blank and positive from the stack with no layer, so the calculation doesn't show which way it moves a threshold.", "threshold_shift_of_all_cells_V": {"mean": -0.165, "standard_error": 0.078, "cells": 126, "mean_from_the_stack_with_no_layer": 0.047}, "left_out_of_the_mean_because": "the gap was under 0.2 eV", "r2SCAN": {"vacuum_step_hafnia_less_silica_eV": -3.098, "slab_gap_eV": 0.039, "highest_filled_state_shares": {"O": 0.96, "Si": 0.04, "Hf": 0.0, "Ta": 0.0, "W": 0.0}, "lowest_empty_state_shares": {"O": 0.39, "Si": 0.01, "Hf": 0.05, "Ta": 0.0, "W": 0.55}, "threshold_shift_V": 2.439, "largest_force_left_eV_per_angstrom": 0.64, "dopants": {"Ta": {"effective_coordination_number": 5.38, "oxygen_bond_angstrom": 1.964, "share_of_its_oxygens_on_Si": 0.36, "share_of_its_oxygens_on_Hf": 0.73}, "W": {"effective_coordination_number": 4.33, "oxygen_bond_angstrom": 1.808, "share_of_its_oxygens_on_Si": 0.33, "share_of_its_oxygens_on_Hf": 0.67}}, "Si_O_Si_bridges": 43, "oxygens_on_one_Si": 10, "O_O_bonds": 0}, "structure_from_the_learned_potentials": {"cell_angstrom": [10.5, 10.5, 28.0], "elements": "O O Si O O Si O O O O Si Si O Si O O Si Si Si O Si O O O Si Si O O O O Si Si O O O O Si O O O O O Si O Si Si O Si O O O O Si O O O O O O O O Si O Si Si Si O O Si O O O O O Hf O O O O O O Hf Hf Hf Hf O Hf Hf O O O O O O O Hf O Hf O O O O O O Hf O Hf Hf O O Hf O Hf O O O O O Hf Hf Hf O O Hf O O O Hf O O O Hf Hf O O Hf O O O O Hf Hf O O O O Ta W Ta O O O O O W O O O O", "tags": "100111001101111001110010100101000110100000010100001100010110011111110101211221212111122111112222212112211222112221221111111122221112212212112222111111111111111", "positions_angstrom": [[0.629, 6.425, 10.647], [4.109, 6.675, 7.202], [1.584, 4.051, 7.725], [0.937, 3.674, 14.046], [6.378, 3.812, 10.637], [1.284, 4.953, 10.742], [2.352, 7.379, 5.449], [8.678, 5.124, 7.342], [3.506, 1.954, 12.046], [8.972, 3.268, 9.439], [1.629, 8.667, 6.169], [6.882, 2.967, 11.91], [0.496, 8.044, 12.827], [1.184, 0.36, 10.398], [9.256, 10.088, 12.221], [1.655, 8.47, 7.796], [7.398, 9.168, 8.258], [3.114, 9.148, 12.497], [9.153, 9.43, 10.678], [4.738, 5.733, 13.036], [3.836, 0.393, 6.027], [2.869, 3.189, 7.257], [3.288, 7.638, 11.952], [0.127, 3.354, 7.561], [3.714, 6.05, 11.867], [7.943, 5.652, 5.978], [7.91, 9.407, 5.158], [0.058, 9.787, 9.913], [6.96, 10.434, 7.338], [1.934, 10.021, 11.669], [5.672, 6.67, 7.622], [6.789, 10.482, 5.717], [5.194, 10.15, 5.477], [2.263, 1.117, 9.471], [2.731, 9.302, 14.137], [5.534, 3.272, 6.383], [10.197, 7.076, 11.79], [0.074, 8.82, 5.681], [6.182, 8.06, 8.318], [6.534, 6.389, 6.29], [7.602, 4.289, 5.106], [2.514, 9.981, 5.775], [3.943, 3.288, 6.028], [4.746, 0.667, 10.084], [9.007, 8.393, 5.884], [3.66, 10.166, 15.297], [3.984, 0.674, 7.632], [2.973, 6.073, 6.196], [8.116, 2.613, 7.009], [3.692, 1.853, 5.273], [0.142, 4.0, 11.389], [1.758, 4.357, 9.337], [9.042, 3.619, 7.857], [3.614, 4.779, 5.374], [7.008, 1.477, 5.073], [4.32, 5.542, 10.457], [8.846, 6.849, 5.331], [2.378, 5.09, 11.943], [8.466, 2.666, 11.864], [8.65, 8.45, 7.482], [5.913, 5.393, 8.59], [3.822, 1.474, 9.02], [0.186, 1.566, 10.872], [9.685, 2.827, 10.821], [4.723, 0.927, 11.67], [5.203, 4.411, 9.684], [6.553, 3.881, 13.21], [4.377, 3.051, 9.222], [7.038, 2.917, 5.843], [7.881, 9.74, 9.721], [1.665, 5.462, 6.947], [4.498, 9.976, 12.371], [0.384, 5.982, 22.921], [3.316, 10.326, 16.934], [2.44, 4.203, 18.776], [8.024, 7.723, 20.912], [5.304, 0.728, 21.107], [8.969, 0.8, 17.29], [8.069, 2.472, 22.866], [3.936, 9.532, 19.208], [0.379, 2.482, 22.926], [2.448, 2.312, 13.659], [2.368, 7.751, 18.799], [10.387, 6.007, 17.485], [4.858, 6.06, 17.426], [0.377, 9.485, 22.927], [6.777, 4.223, 22.494], [7.882, 7.876, 18.803], [0.996, 0.801, 17.164], [9.032, 7.85, 11.006], [5.803, 0.748, 17.49], [6.267, 4.736, 18.016], [8.025, 4.221, 20.908], [8.069, 9.468, 22.872], [5.304, 4.228, 21.104], [1.526, 7.733, 22.498], [0.054, 0.73, 21.11], [2.432, 0.662, 18.705], [2.774, 7.739, 20.911], [3.878, 2.368, 19.071], [5.074, 9.414, 15.595], [8.024, 0.72, 20.914], [5.304, 7.731, 21.106], [9.2, 2.458, 19.291], [5.286, 2.775, 17.61], [0.052, 7.733, 21.111], [4.189, 2.479, 21.393], [6.775, 7.724, 22.497], [1.3, 9.521, 19.001], [6.136, 1.553, 12.124], [1.524, 0.733, 22.501], [8.074, 5.967, 22.867], [9.44, 2.477, 21.395], [6.716, 2.516, 19.008], [5.628, 2.476, 22.921], [2.82, 9.484, 22.871], [5.776, 3.185, 15.662], [1.058, 4.166, 17.266], [7.954, 4.157, 18.856], [10.345, 9.511, 17.365], [10.405, 2.465, 17.643], [0.928, 0.989, 13.712], [6.609, 9.509, 18.976], [7.663, 0.734, 18.778], [2.775, 4.231, 20.908], [2.825, 5.983, 22.862], [2.822, 2.486, 22.87], [9.442, 5.977, 21.395], [1.298, 5.973, 19.012], [5.49, 5.85, 15.488], [3.866, 5.995, 19.255], [9.438, 9.48, 21.398], [6.773, 0.723, 22.498], [9.14, 9.497, 19.187], [5.631, 5.977, 22.918], [4.192, 5.98, 21.389], [1.022, 7.759, 17.245], [0.054, 4.228, 21.11], [1.359, 2.422, 19.079], [9.49, 5.935, 12.729], [1.529, 4.23, 22.496], [4.187, 9.48, 21.396], [5.627, 9.476, 22.924], [2.775, 0.737, 20.914], [10.103, 9.524, 15.241], [10.407, 5.931, 15.415], [0.134, 9.821, 13.537], [5.265, 4.436, 14.414], [5.114, 9.354, 17.587], [9.063, 7.752, 17.254], [8.734, 3.87, 14.621], [8.94, 6.015, 19.197], [3.583, 3.866, 14.372], [3.75, 7.775, 17.32], [10.052, 4.801, 14.099], [3.808, 4.259, 17.276], [6.216, 7.595, 17.644], [3.582, 1.19, 14.8], [9.124, 4.169, 17.3]]}, "structure_after_r2SCAN": {"cell_angstrom": [10.5, 10.5, 28.0], "elements": "O O Si O O Si O O O O Si Si O Si O O Si Si Si O Si O O O Si Si O O O O Si Si O O O O Si O O O O O Si O Si Si O Si O O O O Si O O O O O O O O Si O Si Si Si O O Si O O O O O Hf O O O O O O Hf Hf Hf Hf O Hf Hf O O O O O O O Hf O Hf O O O O O O Hf O Hf Hf O O Hf O Hf O O O O O Hf Hf Hf O O Hf O O O Hf O O O Hf Hf O O Hf O O O O Hf Hf O O O O Ta W Ta O O O O O W O O O O", "tags": "100111001101111001110010100101000110100000010100001100010110011111110101211221212111122111112222212112211222112221221111111122221112212212112222111111111111111", "positions_angstrom": [[0.343, 6.134, 10.706], [4.109, 6.675, 7.202], [1.584, 4.051, 7.725], [0.962, 4.177, 14.082], [6.26, 3.908, 10.755], [1.22, 4.8, 10.758], [2.352, 7.379, 5.449], [8.678, 5.124, 7.342], [3.259, 1.988, 11.895], [8.959, 3.404, 9.472], [1.629, 8.667, 6.169], [6.812, 3.034, 11.988], [0.171, 7.871, 12.838], [1.024, 0.167, 10.121], [9.152, 9.986, 12.072], [1.655, 8.47, 7.796], [7.398, 9.168, 8.258], [2.898, 9.194, 12.38], [9.079, 9.222, 10.599], [4.768, 5.751, 12.848], [3.836, 0.393, 6.027], [2.869, 3.189, 7.257], [3.168, 7.658, 11.972], [0.127, 3.354, 7.561], [3.646, 6.089, 11.757], [7.943, 5.652, 5.978], [7.91, 9.407, 5.158], [-0.02, 9.453, 9.799], [6.96, 10.434, 7.338], [1.722, 9.95, 11.513], [5.672, 6.67, 7.622], [6.789, 10.482, 5.717], [5.194, 10.15, 5.477], [2.184, 1.054, 9.406], [2.212, 9.437, 13.952], [5.534, 3.272, 6.383], [9.916, 6.832, 11.832], [0.074, 8.82, 5.681], [6.182, 8.06, 8.318], [6.534, 6.389, 6.29], [7.602, 4.289, 5.106], [2.514, 9.981, 5.775], [3.943, 3.288, 6.028], [4.672, 0.675, 10.116], [9.007, 8.393, 5.884], [3.007, 10.401, 15.139], [3.984, 0.674, 7.632], [2.973, 6.073, 6.196], [8.116, 2.613, 7.009], [3.692, 1.853, 5.273], [0.355, 3.562, 11.443], [1.741, 4.31, 9.342], [9.042, 3.619, 7.857], [3.614, 4.779, 5.374], [7.008, 1.477, 5.073], [4.209, 5.612, 10.329], [8.846, 6.849, 5.331], [2.35, 5.082, 11.896], [8.388, 2.64, 11.84], [8.65, 8.45, 7.482], [5.913, 5.393, 8.59], [3.764, 1.459, 9.009], [-0.13, 1.31, 10.452], [9.614, 2.687, 10.76], [4.544, 1.012, 11.68], [5.15, 4.437, 9.671], [6.661, 3.947, 13.361], [4.352, 3.045, 9.242], [7.038, 2.917, 5.843], [7.815, 9.697, 9.731], [1.665, 5.462, 6.947], [4.246, 10.077, 12.429], [-0.589, 6.176, 22.694], [2.465, 10.522, 16.712], [1.505, 4.378, 18.517], [7.051, 7.918, 20.685], [4.331, 0.922, 20.88], [8.053, 0.924, 17.017], [7.095, 2.666, 22.639], [3.005, 9.705, 19.002], [-0.594, 2.677, 22.699], [2.026, 2.508, 13.313], [1.459, 7.912, 18.567], [9.458, 6.218, 17.315], [3.942, 6.218, 17.155], [-0.596, 9.679, 22.7], [5.803, 4.417, 22.267], [6.994, 8.073, 18.581], [0.097, 1.016, 16.907], [8.812, 7.663, 11.006], [4.907, 0.931, 17.358], [5.254, 4.946, 17.994], [7.051, 4.415, 20.681], [7.095, 9.663, 22.645], [4.33, 4.422, 20.877], [0.553, 7.928, 22.271], [-0.92, 0.924, 20.883], [1.473, 0.897, 18.456], [1.801, 7.934, 20.684], [2.929, 2.569, 18.879], [4.363, 9.588, 15.516], [7.051, 0.914, 20.687], [4.33, 7.925, 20.879], [8.272, 2.652, 18.989], [4.399, 2.958, 17.436], [-0.922, 7.927, 20.884], [3.215, 2.673, 21.166], [5.802, 7.918, 22.27], [0.396, 9.731, 18.733], [5.901, 1.707, 12.236], [0.551, 0.927, 22.274], [7.1, 6.162, 22.64], [8.466, 2.672, 21.168], [5.797, 2.7, 18.833], [4.654, 2.67, 22.694], [1.846, 9.679, 22.644], [5.438, 3.354, 15.719], [0.141, 4.408, 17.017], [7.01, 4.355, 18.643], [9.491, 9.714, 17.111], [9.424, 2.687, 17.206], [0.617, 1.096, 13.418], [5.713, 9.697, 18.813], [6.777, 0.928, 18.535], [1.802, 4.425, 20.681], [1.852, 6.177, 22.635], [1.849, 2.68, 22.642], [8.468, 6.171, 21.168], [0.352, 6.144, 18.832], [4.934, 5.945, 15.399], [2.904, 6.176, 19.004], [8.464, 9.674, 21.171], [5.8, 0.917, 22.271], [8.227, 9.7, 18.985], [4.658, 6.171, 22.691], [3.218, 6.174, 21.162], [0.127, 7.922, 17.053], [-0.92, 4.422, 20.883], [0.394, 2.637, 18.754], [9.258, 5.534, 12.661], [0.556, 4.425, 22.269], [3.214, 9.674, 21.169], [4.653, 9.67, 22.697], [1.801, 0.931, 20.687], [9.721, 9.658, 15.017], [9.61, 6.057, 15.262], [-0.01, 9.802, 13.384], [5.119, 4.512, 14.304], [4.235, 9.511, 17.48], [8.154, 7.978, 17.012], [9.03, 3.252, 15.031], [8.007, 6.228, 19.005], [3.566, 3.795, 13.973], [2.847, 7.944, 17.086], [9.764, 4.637, 14.233], [2.903, 4.405, 16.992], [5.277, 7.747, 17.549], [3.03, 1.415, 14.636], [8.156, 4.482, 17.091]]}, "run_times": ["melt and quench of 2 cells with the learned potential PET-MAD, 64 runs (159 atoms): 2,509 to 5,052 s each on 4 vCPUs (AMD EPYC, Intel Xeon).", "r²SCAN relaxation, 128 runs (159 atoms): 104 to 680 s each on 16 vCPUs (AMD EPYC, Intel Xeon).", "HSE06 single point, 4 runs (159 atoms): 399 to 726 s each on 16 vCPUs (AMD EPYC)."]}